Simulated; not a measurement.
{"formula": "Sr3MnSi2O8", "space_group": "P-3m1", "property": "infrared spectrum", "method": {"name": "r²SCAN+U (U = 1.7 eV on Mn), from the harmonic vibrations at Γ and the Born charges, with those charges from Berry phases, and with the electronic permittivity in HSE06", "program": "dft", "known_error": "In our tests of r²SCAN on 200 measured infrared and Raman lines of 41 crystals, half of the frequencies were within 1.6% and nine in ten within 7%, soft ones worst, but no intensity was compared with a measurement; none of those tests was on a magnet."}, "notes": ["In our tests HSE06's electronic permittivity was 5% below the measured one in MnO, and 7 to 25% below PBEsol+U's in four oxides.", "By symmetry, the optical modes are 5A1g + 6Eg, seen in Raman spectra alone; 6A2u + 7Eu, seen in infrared spectra alone; and A1u + A2g, seen in neither.", "Only a few kinds of bond are examined in naming a mode's motion, so it may also stretch others.", "The magnetic order has less symmetry than the atoms, and the modes are averaged over its domains, so any splitting that it causes is left out.", "The lines are at their harmonic, transverse frequencies, and a negative one is imaginary. Stability away from Γ wasn't calculated. Intensities are areas, averaged over directions and for a mole of the formula as it's written. A relative one has the largest as 100, and is null where symmetry forbids the line. Brackets give the direction of the field that is absorbed. Only the main shares of the kinetic energy are given.", "The remaining notes are on the crystal's structure and ground state.", "In our tests on oxides of divalent Mn or Ni, the gap in r²SCAN with a U was mostly too narrow, by up to 1.8 eV.", "r²SCAN+U can choose the wrong magnetic order, or give one to a crystal that really has none."], "caution": "Some of these results are doubtful; see the notes after them.", "structure": {"cell": {"a": 5.519, "c": 6.988}, "sites": [["Sr", "1a", 0, 0, 0], ["Sr", "2d", "1/3", "2/3", 0.3425], ["Mn", "1b", 0, 0, 0.5], ["Si", "2d", "1/3", "2/3", 0.7852], ["O", "2d", "1/3", "2/3", 0.0131], ["O", "6i", 0.1754, 0.8246, 0.6928]], "relaxed_in": "r²SCAN+U (U = 1.7 eV on Mn)", "starting_structure": "a calculated one from the Alexandria database"}, "values": {"infrared_active_lines": 13, "strongest_line_cm-1": null, "as_calculated_for_the_unstable_structure": {"strongest_line_cm-1": 875, "its_intensity_km_per_mol": 3255, "total_intensity_km_per_mol": 9306, "highest_polar_longitudinal_frequency_cm-1": 1120, "lines": [{"frequency_cm-1": -58, "symmetry": "Eu (⊥ c)", "relative_intensity": 10, "raman_active": false, "kinetic_energy": "Sr 49%, O 48%"}, {"frequency_cm-1": 58, "symmetry": "A2g", "relative_intensity": null, "raman_active": false, "kinetic_energy": "O 100%", "motion": "turns SiO₄ groups"}, {"frequency_cm-1": 80, "symmetry": "Eg", "relative_intensity": null, "raman_active": true, "kinetic_energy": "O 83%", "motion": "turns SiO₄ groups"}, {"frequency_cm-1": 117, "symmetry": "A1u", "relative_intensity": null, "raman_active": false, "kinetic_energy": "O 100%", "motion": "turns SiO₄ groups"}, {"frequency_cm-1": 120, "symmetry": "Eg", "relative_intensity": null, "raman_active": true, "kinetic_energy": "Sr 89%"}, {"frequency_cm-1": 123, "symmetry": "Eu (⊥ c)", "relative_intensity": 22, "raman_active": false, "kinetic_energy": "Sr 68%, O 27%"}, {"frequency_cm-1": 131, "symmetry": "A2u (∥ c)", "relative_intensity": 4, "raman_active": false, "kinetic_energy": "Sr 86%"}, {"frequency_cm-1": 137, "symmetry": "Eu (⊥ c)", "relative_intensity": 12, "raman_active": false, "kinetic_energy": "O 67%, Sr 24%", "motion": "turns SiO₄ groups"}, {"frequency_cm-1": 148, "symmetry": "A1g", "relative_intensity": null, "raman_active": true, "kinetic_energy": "Sr 91%"}, {"frequency_cm-1": 191, "symmetry": "Eg", "relative_intensity": null, "raman_active": true, "kinetic_energy": "O 79%, Si 19%", "motion": "shifts SiO₄ groups"}, {"frequency_cm-1": 194, "symmetry": "A2u (∥ c)", "relative_intensity": 9, "raman_active": false, "kinetic_energy": "Sr 42%, Mn 36%, O 18%"}, {"frequency_cm-1": 218, "symmetry": "Eu (⊥ c)", "relative_intensity": 19, "raman_active": false, "kinetic_energy": "Mn 79%, O 17%"}, {"frequency_cm-1": 281, "symmetry": "A2u (∥ c)", "relative_intensity": 25, "raman_active": false, "kinetic_energy": "Mn 47%, O 32%, Sr 17%"}, {"frequency_cm-1": 289, "symmetry": "A1g", "relative_intensity": null, "raman_active": true, "kinetic_energy": "O 69%, Si 26%", "motion": "shifts SiO₄ groups"}, {"frequency_cm-1": 350, "symmetry": "Eu (⊥ c)", "relative_intensity": 2, "raman_active": false, "kinetic_energy": "O 96%", "motion": "bends SiO₄ groups"}, {"frequency_cm-1": 360, "symmetry": "Eg", "relative_intensity": null, "raman_active": true, "kinetic_energy": "O 99%", "motion": "bends SiO₄ groups"}, {"frequency_cm-1": 491, "symmetry": "Eu (⊥ c)", "relative_intensity": 13, "raman_active": false, "kinetic_energy": "O 59%, Si 38%", "motion": "bends SiO₄ groups"}, {"frequency_cm-1": 500, "symmetry": "Eg", "relative_intensity": null, "raman_active": true, "kinetic_energy": "O 69%, Si 31%", "motion": "bends SiO₄ groups"}, {"frequency_cm-1": 507, "symmetry": "A2u (∥ c)", "relative_intensity": 6, "raman_active": false, "kinetic_energy": "O 61%, Si 37%", "motion": "bends SiO₄ groups"}, {"frequency_cm-1": 550, "symmetry": "A1g", "relative_intensity": null, "raman_active": true, "kinetic_energy": "O 71%, Si 25%", "motion": "bends SiO₄ groups"}, {"frequency_cm-1": 860, "symmetry": "Eg", "relative_intensity": null, "raman_active": true, "kinetic_energy": "O 59%, Si 41%", "motion": "stretches Si–O antisymmetrically"}, {"frequency_cm-1": 875, "symmetry": "A2u (∥ c)", "relative_intensity": 6, "raman_active": false, "kinetic_energy": "O 96%", "motion": "stretches Si–O symmetrically"}, {"frequency_cm-1": 875, "symmetry": "Eu (⊥ c)", "relative_intensity": 100, "raman_active": false, "kinetic_energy": "O 60%, Si 40%", "motion": "stretches Si–O antisymmetrically"}, {"frequency_cm-1": 896, "symmetry": "A1g", "relative_intensity": null, "raman_active": true, "kinetic_energy": "O 100%", "motion": "stretches Si–O symmetrically"}, {"frequency_cm-1": 1033, "symmetry": "A2u (∥ c)", "relative_intensity": 58, "raman_active": false, "kinetic_energy": "O 62%, Si 38%", "motion": "stretches Si–O antisymmetrically"}, {"frequency_cm-1": 1033, "symmetry": "A1g", "relative_intensity": null, "raman_active": true, "kinetic_energy": "O 56%, Si 44%", "motion": "stretches Si–O antisymmetrically"}]}}, "ground_state": {"method": "r²SCAN+U", "program": "dft", "energy_above_hull_meV_per_atom": 15, "magnetic_order": "antiferromagnetic"}, "notes_on_the_results": {"notes": ["No line or strength counts as a value, since the structure is unstable.", "The Born charges, as means over directions and each element's atoms, are 2.55 for Sr, 2.44 for Mn, 3.05 for Si and −2.02 for O. A line's dipole needn't follow from the mean Born charges, since their principal values run from −2.96 to −1.51 for O.", "An imaginary frequency means that in r²SCAN+U the crystal would distort along that vibration. Moving the atoms along the vibration at 58i cm⁻¹ would lower the space group to Cm or C2, or further, depending on how its components are combined."]}, "run_times": {"this_property": ["r²SCAN+U finite-difference Γ-point phonons with their ground state (28 atoms, 24 k-points, spin-polarised): 2.7 min on 16 vCPUs (AMD EPYC).", "r²SCAN+U single point with Berry-phase polarisation, 27 runs (28 atoms, 48 k-points, spin-polarised): 9 to 57 s each on 16 vCPUs, summing to 11 min.", "HSE06 single point (28 atoms, 8 k-points, spin-polarised): 24 s on 16 vCPUs (AMD EPYC).", "HSE06 DFPT permittivity and Born charges with their ground state (28 atoms, 8 k-points, spin-polarised): 5.6 min on 32 vCPUs (Intel Xeon).", "Together these used 6.8 vCPU-hours."]}}